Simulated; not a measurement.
{"formula": "InAl3N4", "space_group": "Cm", "property": "point defect", "of": {"defect": "N on In's site"}, "method": {"name": "HSE06 supercell at one k-point, with the atoms held where r²SCAN left them after a search in PBEsol, and corrected for its size", "program": "VASP 6.6.1, with our DFT code for the band gap and the permittivities, and pydefect 0.10.1 for the correction", "known_error": "This sort of defect wasn't checked systematically, but donors' levels deeper than 0.1 eV were 0.3 eV from measured ones on average, and anion vacancies' 0.5 eV."}, "notes": ["Charges from +2 to −2 were calculated, in a supercell of 72 atoms whose images lie 9.6 Å apart. There, at one mean-value k-point, away from Γ, VASP relaxed 17 defect structures with PBEsol, and then, with r²SCAN, the best at each charge that the defect held. A relaxation stops, often at its first step in the second functional, once it is predicted to gain under 4 meV more in the first or 8 meV in the second, and that gain is counted. One that runs out of steps may have up to 50 meV left. The size correction (after Kumagai and Oba) uses a static permittivity of 8.7 to 9.7 by axis.", "Only the nearest neighbours are listed, so longer bonds may be left out.", "The remaining notes are on the crystal's structure and ground state.", "The gap in r²SCAN is typically 20 to 30% too narrow, by our tests."], "caution": "Some of these results are doubtful; see the notes after them.", "structure": {"cell": {"a": 11.774, "b": 3.202, "c": 5.575, "beta": 117.84}, "sites": [["In", "2a", 0, 0, 0], ["Al", "2a", 0.2443, 0, 0.5813], ["Al", "2a", 0.4968, 0, 0.5036], ["Al", "2a", 0.7546, 0, 0.0932], ["N", "2a", 0.2037, 0, 0.2049], ["N", "2a", 0.4232, 0, 0.734], ["N", "2a", 0.6861, 0, 0.6944], ["N", "2a", 0.9375, 0, 0.2983]], "relaxed_in": "r²SCAN", "starting_structure": "an ordered model of a disordered alloy, made by putting other elements into a structure from the Materials Project or the Crystallography Open Database and relaxing it with the learned potential PET-OMat"}, "values": {"host_band_gap_eV": 3.5, "stable_charges": null, "transition_levels": [{"charges": "+2/+1", "above_valence_band_eV": null, "below_conduction_band_eV": null}, {"charges": "+1/0", "above_valence_band_eV": null, "below_conduction_band_eV": null}, {"charges": "0/-1", "above_valence_band_eV": 2.03, "below_conduction_band_eV": 1.47}]}, "ground_state": {"method": "r²SCAN", "program": "our DFT code", "energy_above_hull_meV_per_atom": 85, "magnetic_order": "none"}, "repeats": [{"of": "the study of a defect in HSE06", "report": ["Where the record gives no value, any figure that this repeat has for it isn't a value either.", "Our DFT code repeated one HSE06 run for each charge that counts, on the structure that was picked from VASP's runs, with its own PAW files. Counting from the valence-band top, it has (+2/+1) at 0.55 eV (0.56 eV); (+1/0) at 1.84 eV (1.86 eV); (0/−1) at 2.03 eV (2.03 eV). VASP's values are in brackets. The gap, the step from the supercell's k-point to the true valence-band top and the permittivity weren't repeated. Our DFT code's orbitals weren't examined, so VASP's runs decide which states count.", "The repeat doesn't remove any doubt that the notes give."], "run_times": {"this_calculation": ["Our DFT code, HSE06 single point, 6 runs (72 atoms, 1 k-point): from 32 s (charged cell) to 43 s (spin-polarised, charged cell) on 16 vCPUs (AMD EPYC), summing to 3.6 min.", "pydefect, finite-size charge corrections, 4 runs: 2 s each on 4 vCPUs (Intel Xeon), summing to 8 s.", "Our DFT code, r²SCAN single point with band energies (8 atoms, 225 k-points, bands at 26 k-points): 8 s on 4 vCPUs (AMD EPYC).", "Together these used 59 vCPU-minutes."]}}], "notes_on_the_results": {"notes": ["VASP then ran HSE06 on five of the defect's structures and on the perfect cell, with the atoms held. Those are the states that were stable in r²SCAN or might become so, and the hybrid hasn't tested any other charge. The valence-band top is the perfect cell's highest level, moved by r²SCAN's step from its k-point to the true top, and the gap of 3.5 eV is HSE06's by our DFT code.", "The study in r²SCAN has these doubts. A separate search, for the crystal's doping limits, found this defect lower, with a formation energy at the valence-band top of 3.60 eV at a charge of +2. So which charges are stable isn't settled, nor is any level or energy that this undercuts. The hybrid ran only on its structures, so a level beside a charge of +2 and +1 isn't settled here either.", "As the Fermi level rises through the gap, the defect's charge seems to go from +2 to +1, then 0, then −1. (+2/+1) isn't settled, and came out 0.56 eV above the valence-band top and 2.94 eV below the conduction-band bottom. (+1/0) isn't settled, and came out 1.86 eV above the valence-band top and 1.64 eV below the conduction-band bottom. (0/−1) lies 2.03 eV above the valence-band top and 1.47 eV below the conduction-band bottom.", "Counting from the valence-band top, the study from r²SCAN's energies, in the same gap, has (+2/+1) at 0.54 eV; (+1/0) at 1.65 eV; (0/−1) at 2.27 eV. Not all of that study's levels are settled.", "At a charge of +2, it has 4 N at 1.48 to 1.72 Å, where In had 4 N at 2.08 to 2.12 Å. At a charge of +1, with one unpaired electron and 56% of the atoms' spin on one N, it has 3 N at 1.45 to 1.49 Å, where In had 4 N at 2.08 to 2.12 Å, and lies 0.4 Å off the site. At a charge of 0, it has 2 N at 1.42 Å, where In had 4 N at 2.08 to 2.12 Å, and lies 0.5 Å off the site. At a charge of −1, with one unpaired electron and 66% of the atoms' spin on one N, it has 2 N at 1.42 Å, where In had 4 N at 2.08 to 2.12 Å, and lies 1.1 Å off the site.", "At a charge of 0, HSE06 leaves a force of 1.1 eV/Å, net of any in the perfect cell, on an atom, so that state might gain up to some tenths of an eV by relaxing.", "HSE06 often makes so wide a gap too narrow, by a few tenths of an eV or, in the widest, by over 2 eV, so levels may lie further from one edge or both than is given, and one just inside the true gap may be missed."]}, "run_times": {"this_property": ["Our DFT code, r²SCAN single point (8 atoms, 96 k-points): 5 s on 4 vCPUs (AMD EPYC).", "Our DFT code, HSE06 single point with band energies (8 atoms, 108 k-points, bands at 1 k-point): 18 s on 16 vCPUs (AMD EPYC).", "Our DFT code, r²SCAN single point with band energies (8 atoms, 225 k-points, bands at 4 k-points): 6 s on 4 vCPUs (AMD EPYC).", "Our DFT code, r²SCAN DFPT Γ-point phonons, permittivity and Born charges with their ground state (8 atoms, 160 k-points, further k-points of its own for the field's response): 17 s on 16 vCPUs (AMD EPYC).", "pydefect, finite-size charge corrections, 20 runs: 2 to 3 s each on 4 vCPUs (Intel Xeon), summing to 41 s.", "Its runs, timed or not, include those on the perfect crystal, and the semilocal search for the defect's structures."]}}